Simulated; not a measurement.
{"formula": "Ag2FeAlO4", "space_group": "P-3m1", "property": "Bader charges", "method": {"name": "r²SCAN+U (U = 2.5 eV on Fe), with Bader's analysis of the density", "program": "our DFT code", "known_error": "In our tests on over 100 crystals, our DFT code's and VASP's mean charges of an element differed by 0.01 e in the median, and by about 0.3 e at most, in perchlorates, where our DFT code's match a calculation with all the electrons."}, "notes": ["Sites are numbered by element in the order of the structure's list, and are given only where an element's atoms differ by 0.05 e or more.", "A Bader charge is not an oxidation state: in a salt it's usually smaller, and in an alloy it also counts how the atoms share the space.", "Our own script averages the atoms' charges, and gives any maximum of the density on a bond between two like atoms of a non-metal or metalloid to those atoms.", "The remaining notes are on the crystal's structure and ground state.", "In our tests on oxides, the gap in r²SCAN with a U missed measured ones by 0.5 eV on average, and was about as often too wide as too narrow.", "r²SCAN+U can choose the wrong magnetic order, or give one to a crystal that really has none."], "values": {"mean_charges_e": {"Ag": 0.52, "Fe": 1.91, "Al": 2.58, "O": -1.39}, "charges_of_unlike_sites_e": {"O1": -1.22, "O2": -1.55}, "mean_basin_volumes_Å3": {"Ag": 17.4, "Fe": 7.3, "Al": 3.4, "O": 12.1}}, "structure": {"cell": {"a": 2.955, "c": 12.394}, "sites": [["Ag", "2d", "1/3", "2/3", 0.2543], ["Fe", "1a", 0, 0, 0], ["Al", "1b", 0, 0, 0.5], ["O", "2d", "1/3", "2/3", 0.0857], ["O", "2d", "1/3", "2/3", 0.4245]], "relaxed_in": "r²SCAN+U (U = 2.5 eV on Fe)", "starting_structure": "a calculated one from the Open Quantum Materials Database"}, "ground_state": {"method": "r²SCAN+U", "program": "our DFT code", "energy_above_hull_meV_per_atom": 18, "magnetic_order": "antiferromagnetic"}, "run_times": {"this_property": ["Our DFT code, r²SCAN+U single point with Bader charges (32 atoms, 192 k-points, spin-polarised): 2.5 min on 16 vCPUs (AMD EPYC)."]}}